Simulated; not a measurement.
{"formula": "PtAuZn2", "space_group": "Cmmm", "property": "Bader charges", "method": {"name": "r²SCAN, with Bader's analysis of the density", "program": "our DFT code", "known_error": "In our tests on over 100 crystals, our DFT code's and VASP's mean charges of an element differed by 0.01 e in the median, and by about 0.3 e at most, in perchlorates, where our DFT code's match a calculation with all the electrons."}, "notes": ["A Bader charge is not an oxidation state: in a salt it's usually smaller, and in an alloy it also counts how the atoms share the space.", "Our own script averages the atoms' charges, and gives any maximum of the density on a bond between two like atoms of a non-metal or metalloid to those atoms.", "Electrons between the atoms, as in an electride, count as an atom's unless the density has a maximum there.", "The values leave out spin–orbit coupling."], "caution": "The crystal's structure or ground state is in some doubt; see the notes after the results.", "values": {"mean_charges_e": {"Pt": -0.71, "Au": -0.53, "Zn": 0.62}, "mean_basin_volumes_Å3": {"Pt": 19.1, "Au": 18.6, "Zn": 10.8}}, "structure": {"cell": {"a": 5.618, "b": 7.303, "c": 2.893}, "sites": [["Pt", "2a", 0, 0, 0], ["Au", "2b", 0.5, 0, 0], ["Zn", "4f", 0.25, 0.25, 0.5]], "relaxed_in": "r²SCAN", "starting_structure": "a calculated one from the Alexandria database"}, "ground_state": {"method": "r²SCAN", "program": "our DFT code", "energy_above_hull_meV_per_atom": 24, "magnetic_order": "none"}, "notes_on_the_results": {"notes": ["The remaining notes are on the crystal's structure and ground state.", "Another structure of this formula, one from Alexandria in space group P4/mmm, lies 9 meV per atom below the crystal."]}, "run_times": {"this_property": ["Our DFT code, r²SCAN single point with Bader charges (4 atoms, 3,456 k-points): 46 s on 4 vCPUs (Intel Xeon)."]}}